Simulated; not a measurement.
{"material": "amorphous Hf₀.₉Sc₀.₁O₁.₉₅ on InSb", "family": "amorphous insulators on silicon, germanium and other cubic channels", "design": {"channel": "InSb", "host": "Hf", "guest": "Sc", "share": 0.1, "nitrogen": 0}, "what": "one periodic stack of amorphous Hf₀.₉Sc₀.₁O₁.₉₅ and InSb(001), with two interfaces", "formula": "Hf54In48Sc6O129Sb40", "method": "A stack is periodic, with two abrupt interfaces on InSb(001), and has no native oxide, interlayer, hydrogen or fixed charge. Both of the channel's faces end in In. The insulator has just enough extra anions to take the electrons of the faces' cut bonds. The insulator was melted and quenched between the faces by the learned potential PET-MAD, with every mass set to 25 u, under restraints that keep the channel whole, its back bonds free of anions, the anions apart and the film unpolarised. Then r²SCAN relaxed it for up to about eight steps at one k-point, with the channel's inner planes held, and lined up the two sides by the potentials at their atoms. The insulator's edges are medians over 6 cells of the glass alone, which PET-MAD quenched and r²SCAN relaxed. They are from PBE0 with 1/ε∞ of exact exchange, in one snapshot of PET-MAD's zero-point and 300 K vibrations. The channel's edges are HSE06's at r²SCAN's lattice, with the valence edge raised as spin–orbit coupling raises r²SCAN's. The code is our DFT code, but for the channel's lattice and spin–orbit shift and the glass's ε∞, which are VASP's.", "check_against_measurements": {"summary": "This method failed its check, against internal photoemission from one group on 12 channels and photoemission from seven groups on silicon. Between channels, a change in the insulator's conduction edge over the channel's valence edge was 0.68 eV off (root mean square), where 0.5 was allowed and predicting no change gives 0.70. A change of insulator was 0.69 eV off for electrons, against 0.64, and 0.87 for holes, against 0.92. Without silica, both were about twice as far off as predicting no change. Against internal photoemission, the conduction edges of insulators other than silica lay 0.5 eV too low on silicon, on average, and 0.5 eV too high on germanium. Barriers for holes were 0.7 eV too high on average, and Al₂O₃'s and HfO₂'s on silicon 0.9 to 2.3 eV too high. Nine of the alloy channels weren't compared, SiGe among them. The channel's gap, which the barrier for electrons subtracts, is unchecked, as are the density, the permittivity and the bonds.", "properties": {}}, "caveats": ["The potential feels no long-range field, and it sets where the ions near the interface end up, and so the interface's dipole. Melting eight pairs again in r²SCAN moved their mean barriers by up to 0.7 eV, and the standard errors leave that out.", "A stack has a gap if r²SCAN gives it over 0.3 eV at its one k-point. The others are averaged in, and the mean is unsound if they are the majority.", "By our own rule, a cell is partly crystallised if its cations' strongest Bragg peak is over half a perfect crystal's. Glassy ones have 0.15 to 0.4 of it, and some lie between.", "The hybrid's gaps of these glasses can miss those of real films by about 2 eV either way. Silica's is 9.9 eV against a measured 8.9 (Afanas'ev and Stesmans, 2000)."], "caution": "Some of these results are doubtful; see the notes after them.", "this_stack": {"electron_barrier_ev": 3.04, "hole_barrier_ev": 3.005, "r2scan_gap_at_one_k_point_ev": 0.919}, "mean_of_all_stacks": {"electron_barrier_ev": 3.158, "hole_barrier_ev": 2.886, "percent_with_a_gap": 100.0}, "partly_crystallised": false, "strongest_bragg_peak_of_the_cations": 0.244, "mean_atom_of_the_channel_faces": {"bonds_to_insulator_anions": 2.25, "bonds_to_insulator_cations": 0.125, "bonds_along_the_face": 0.0, "share_with_under_four_bonds": 0.062}, "largest_force_left_ev_angstrom": 0.355, "quench_ps": 13.8, "structure_from_learned_potential": {"lattice_angstrom": [[13.113, 0.0, 0.0], [0.0, 13.113, 0.0], [0.0, 0.0, 33.711]], "sites_fractional": [["In", 0.9483, 0.9431, 0.4847], ["In", 0.2147, 0.3171, 0.5155], ["In", 0.0008, 0.4936, 0.4705], ["In", 0.2045, 0.7245, 0.4813], ["In", 0.4816, 0.9696, 0.4911], ["In", 0.7956, 0.2773, 0.4907], ["In", 0.5486, 0.5512, 0.478], ["In", 0.7398, 0.7607, 0.469], ["Sb", 0.1431, 0.36, 0.4375], ["Sb", 0.3569, 0.1229, 0.4513], ["Sb", 0.1098, 0.8722, 0.4346], ["Sb", 0.3739, 0.6323, 0.4368], ["Sb", 0.63, 0.3685, 0.4449], ["Sb", 0.8754, 0.1185, 0.4419], ["Sb", 0.6099, 0.8896, 0.4303], ["Sb", 0.8667, 0.6213, 0.4311], ["In", 0.0003, 0.2429, 0.3907], ["In", 0.2571, 0.0072, 0.3918], ["In", 0.9952, 0.7451, 0.386], ["In", 0.2562, 0.5009, 0.3892], ["In", 0.4853, 0.2304, 0.3945], ["In", 0.752, 0.0057, 0.3878], ["In", 0.4963, 0.7494, 0.3865], ["In", 0.7406, 0.4893, 0.3882], ["Sb", 0.125, 0.125, 0.3404], ["Sb", 0.375, 0.375, 0.3404], ["Sb", 0.125, 0.625, 0.3404], ["Sb", 0.375, 0.875, 0.3404], ["Sb", 0.625, 0.125, 0.3404], ["Sb", 0.875, 0.375, 0.3404], ["Sb", 0.625, 0.625, 0.3404], ["Sb", 0.875, 0.875, 0.3404], ["In", 0.0, 0.0, 0.2917], ["In", 0.25, 0.25, 0.2917], ["In", 0.0, 0.5, 0.2917], ["In", 0.25, 0.75, 0.2917], ["In", 0.5, 0.0, 0.2917], ["In", 0.75, 0.25, 0.2917], ["In", 0.5, 0.5, 0.2917], ["In", 0.75, 0.75, 0.2917], ["Sb", 0.125, 0.375, 0.2431], ["Sb", 0.375, 0.125, 0.2431], ["Sb", 0.125, 0.875, 0.2431], ["Sb", 0.375, 0.625, 0.2431], ["Sb", 0.625, 0.375, 0.2431], ["Sb", 0.875, 0.125, 0.2431], ["Sb", 0.625, 0.875, 0.2431], ["Sb", 0.875, 0.625, 0.2431], ["In", 0.0, 0.25, 0.1945], ["In", 0.25, 0.0, 0.1945], ["In", 0.0, 0.75, 0.1945], ["In", 0.25, 0.5, 0.1945], ["In", 0.5, 0.25, 0.1945], ["In", 0.75, 0.0, 0.1945], ["In", 0.5, 0.75, 0.1945], ["In", 0.75, 0.5, 0.1945], ["Sb", 0.125, 0.125, 0.1459], ["Sb", 0.375, 0.375, 0.1459], ["Sb", 0.125, 0.625, 0.1459], ["Sb", 0.375, 0.875, 0.1459], ["Sb", 0.625, 0.125, 0.1459], ["Sb", 0.875, 0.375, 0.1459], ["Sb", 0.625, 0.625, 0.1459], ["Sb", 0.875, 0.875, 0.1459], ["In", 0.0123, 0.9921, 0.0971], ["In", 0.2555, 0.2416, 0.096], ["In", 0.997, 0.5027, 0.0941], ["In", 0.2592, 0.7429, 0.0969], ["In", 0.5135, 0.9861, 0.0952], ["In", 0.7543, 0.2463, 0.0987], ["In", 0.5166, 0.4856, 0.0974], ["In", 0.7514, 0.746, 0.0931], ["Sb", 0.1397, 0.38, 0.0482], ["Sb", 0.3759, 0.1038, 0.0451], ["Sb", 0.1401, 0.8687, 0.0458], ["Sb", 0.401, 0.6258, 0.0521], ["Sb", 0.6585, 0.3836, 0.0472], ["Sb", 0.8963, 0.1342, 0.0553], ["Sb", 0.6336, 0.87, 0.0412], ["Sb", 0.8665, 0.6108, 0.0387], ["In", 0.0078, 0.2662, 0.0018], ["In", 0.267, 0.9749, 0.9881], ["In", 0.984, 0.7674, 0.0028], ["In", 0.2704, 0.5083, 0.0049], ["In", 0.5178, 0.2472, 0.018], ["In", 0.7919, 0.9964, 0.0061], ["In", 0.5339, 0.7018, 0.99], ["In", 0.7313, 0.5451, 0.9683], ["O", 0.192, 0.5336, 0.6742], ["Sc", 0.308, 0.5726, 0.7226], ["O", 0.4907, 0.575, 0.5344], ["O", 0.6501, 0.183, 0.5898], ["O", 0.5711, 0.9729, 0.7986], ["O", 0.0774, 0.3864, 0.7039], ["O", 0.7743, 0.6222, 0.9115], ["O", 0.0566, 0.7133, 0.5665], ["O", 0.9998, 0.759, 0.9406], ["O", 0.0254, 0.3686, 0.8438], ["O", 0.4579, 0.8234, 0.5242], ["O", 0.2706, 0.6728, 0.5359], ["O", 0.5605, 0.5155, 0.6715], ["O", 0.9424, 0.7929, 0.868], ["O", 0.3497, 0.6629, 0.6708], ["Hf", 0.4436, 0.9695, 0.8302], ["Sc", 0.2047, 0.8851, 0.9019], ["O", 0.2923, 0.4344, 0.7617], ["O", 0.1055, 0.599, 0.4955], ["Hf", 0.5119, 0.4345, 0.9409], ["O", 0.9285, 0.2186, 0.6988], ["Hf", 0.5851, 0.1696, 0.8193], ["O", 0.3863, 0.2392, 0.7861], ["Hf", 0.8499, 0.85, 0.7433], ["Hf", 0.2131, 0.2185, 0.6027], ["O", 0.4299, 0.0989, 0.7125], ["O", 0.984, 0.8082, 0.7737], ["O", 0.9169, 0.3805, 0.5024], ["O", 0.1528, 0.3574, 0.9231], ["O", 0.8889, 0.0711, 0.6403], ["O", 0.3621, 0.4461, 0.6931], ["Sc", 0.3473, 0.8408, 0.7246], ["Hf", 0.7589, 0.6026, 0.8524], ["O", 0.9694, 0.9326, 0.5459], ["O", 0.5445, 0.0319, 0.5394], ["O", 0.7829, 0.8533, 0.6796], ["Hf", 0.287, 0.6205, 0.9223], ["O", 0.6979, 0.7464, 0.8586], ["O", 0.3123, 0.052, 0.8071], ["O", 0.66, 0.0572, 0.7023], ["Hf", 0.5251, 0.9851, 0.6875], ["Hf", 0.1231, 0.5834, 0.5554], ["O", 0.4091, 0.5059, 0.6134], ["Hf", 0.3319, 0.8174, 0.5608], ["O", 0.5069, 0.0997, 0.6396], ["O", 0.2873, 0.1087, 0.6378], ["Hf", 0.0754, 0.0937, 0.9082], ["O", 0.0755, 0.1703, 0.6327], ["O", 0.5831, 0.7251, 0.677], ["Hf", 0.4046, 0.6943, 0.8104], ["O", 0.7805, 0.8837, 0.9158], ["Hf", 0.7013, 0.7629, 0.9215], ["Hf", 0.8741, 0.2947, 0.7504], ["Hf", 0.92, 0.7799, 0.6587], ["O", 0.7581, 0.0223, 0.5844], ["O", 0.323, 0.2252, 0.8959], ["O", 0.1543, 0.141, 0.8579], ["O", 0.9232, 0.3303, 0.9509], ["O", 0.0009, 0.8721, 0.622], ["Hf", 0.7923, 0.1736, 0.6026], ["Hf", 0.2686, 0.9478, 0.6382], ["O", 0.6811, 0.5913, 0.7389], ["O", 0.2551, 0.4618, 0.5402], ["O", 0.1852, 0.2124, 0.7895], ["O", 0.5549, 0.7378, 0.7998], ["O", 0.1802, 0.0114, 0.9387], ["O", 0.1382, 0.0141, 0.6816], ["O", 0.0218, 0.2801, 0.7672], ["Hf", 0.7236, 0.3709, 0.8749], ["O", 0.705, 0.8061, 0.7602], ["Hf", 0.6784, 0.7971, 0.6351], ["O", 0.6426, 0.5115, 0.8449], ["O", 0.1976, 0.6057, 0.9672], ["O", 0.578, 0.2016, 0.7637], ["O", 0.9225, 0.0451, 0.9111], ["O", 0.8385, 0.2382, 0.5498], ["Hf", 0.6384, 0.2156, 0.7111], ["O", 0.5635, 0.8091, 0.9383], ["O", 0.9127, 0.3071, 0.6162], ["O", 0.3513, 0.4711, 0.9482], ["O", 0.4235, 0.6777, 0.7447], ["O", 0.7771, 0.2435, 0.8919], ["Sc", 0.3077, 0.1209, 0.7514], ["O", 0.6395, 0.6739, 0.5035], ["O", 0.3291, 0.88, 0.9422], ["Hf", 0.3574, 0.5621, 0.5612], ["O", 0.2532, 0.6444, 0.799], ["O", 0.3837, 0.7083, 0.8689], ["O", 0.6689, 0.4265, 0.9252], ["O", 0.128, 0.8172, 0.8288], ["O", 0.0636, 0.9435, 0.8833], ["Hf", 0.8183, 0.0896, 0.693], ["O", 0.2058, 0.859, 0.5286], ["Hf", 0.5986, 0.041, 0.5911], ["Hf", 0.0404, 0.6789, 0.8908], ["O", 0.7007, 0.7039, 0.9768], ["Sc", 0.8145, 0.8865, 0.5645], ["Hf", 0.284, 0.4426, 0.6415], ["O", 0.5202, 0.4279, 0.7637], ["O", 0.0909, 0.2672, 0.5542], ["O", 0.1432, 0.9938, 0.5992], ["Hf", 0.0516, 0.5475, 0.7026], ["Hf", 0.5616, 0.7249, 0.5518], ["Sc", 0.5157, 0.4402, 0.8309], ["O", 0.8188, 0.8603, 0.5052], ["Hf", 0.8273, 0.0776, 0.7957], ["O", 0.9996, 0.5884, 0.7589], ["O", 0.361, 0.9386, 0.592], ["O", 0.2206, 0.801, 0.6079], ["O", 0.3373, 0.2981, 0.6286], ["Hf", 0.4897, 0.6247, 0.6425], ["O", 0.8728, 0.7113, 0.7147], ["O", 0.4226, 0.7042, 0.5884], ["O", 0.0972, 0.9742, 0.7807], ["Hf", 0.2311, 0.915, 0.8029], ["O", 0.2827, 0.2522, 0.7163], ["Hf", 0.9714, 0.4935, 0.8147], ["O", 0.3743, 0.8495, 0.7928], ["O", 0.2247, 0.581, 0.6041], ["O", 0.9623, 0.0604, 0.8243], ["Hf", 0.2007, 0.6908, 0.6519], ["O", 0.4611, 0.1166, 0.8473], ["Hf", 0.0187, 0.2933, 0.658], ["O", 0.3874, 0.9182, 0.6735], ["Hf", 0.8416, 0.5809, 0.7434], ["Hf", 0.2518, 0.4963, 0.8198], ["Hf", 0.8678, 0.1818, 0.9318], ["O", 0.6598, 0.8365, 0.5711], ["O", 0.2793, 0.3514, 0.8409], ["O", 0.3115, 0.9137, 0.8623], ["O", 0.8468, 0.6156, 0.805], ["O", 0.2852, 0.2195, 0.5524], ["O", 0.4881, 0.3045, 0.9639], ["O", 0.1651, 0.6401, 0.7286], ["O", 0.5106, 0.869, 0.7277], ["O", 0.9905, 0.2213, 0.8857], ["O", 0.7748, 0.1192, 0.9687], ["O", 0.1836, 0.7274, 0.9013], ["O", 0.718, 0.3524, 0.7201], ["O", 0.6109, 0.3104, 0.8398], ["O", 0.8706, 0.4373, 0.7723], ["O", 0.0573, 0.6175, 0.8329], ["O", 0.2111, 0.8288, 0.6827], ["O", 0.0417, 0.6705, 0.6615], ["Hf", 0.0904, 0.8599, 0.5696], ["Hf", 0.2956, 0.3704, 0.9023], ["Hf", 0.406, 0.3386, 0.7411], ["O", 0.5071, 0.2922, 0.6947], ["Hf", 0.4342, 0.8129, 0.9079], ["O", 0.1515, 0.3519, 0.6283], ["O", 0.8632, 0.0045, 0.7409], ["Hf", 0.9272, 0.8928, 0.9209], ["O", 0.4564, 0.4177, 0.8855], ["O", 0.7411, 0.1987, 0.6612], ["Hf", 0.1074, 0.6966, 0.7827], ["O", 0.2689, 0.9729, 0.7404], ["O", 0.6093, 0.6694, 0.6062], ["O", 0.0248, 0.1566, 0.9592], ["O", 0.4067, 0.539, 0.8168], ["O", 0.2476, 0.5189, 0.879], ["O", 0.9029, 0.5115, 0.6964], ["O", 0.9788, 0.8859, 0.698], ["Hf", 0.1614, 0.334, 0.7528], ["Hf", 0.4028, 0.1887, 0.6631], ["O", 0.7094, 0.0943, 0.8296], ["O", 0.9097, 0.9036, 0.9813], ["O", 0.0071, 0.5354, 0.9032], ["O", 0.4133, 0.6851, 0.9441], ["O", 0.5277, 0.8769, 0.8641], ["O", 0.8751, 0.2262, 0.8049], ["O", 0.2009, 0.8086, 0.758], ["Hf", 0.2999, 0.1932, 0.8392], ["Hf", 0.1163, 0.9115, 0.7252], ["Hf", 0.0351, 0.0186, 0.64], ["Hf", 0.0152, 0.3813, 0.9054], ["Hf", 0.9919, 0.9008, 0.8256], ["Hf", 0.5755, 0.734, 0.7377], ["O", 0.5967, 0.9256, 0.6378], ["O", 0.1206, 0.4551, 0.7886], ["O", 0.842, 0.4608, 0.8578], ["O", 0.0163, 0.4819, 0.5638], ["O", 0.5676, 0.546, 0.9756], ["Hf", 0.9641, 0.3411, 0.5593], ["O", 0.8215, 0.9105, 0.8069], ["Hf", 0.6571, 0.8531, 0.8167], ["O", 0.7753, 0.1733, 0.7448], ["Hf", 0.0333, 0.2119, 0.825], ["Hf", 0.616, 0.4637, 0.72], ["O", 0.8223, 0.7763, 0.6108]]}, "structure_after_r2scan": {"lattice_angstrom": [[13.113, 0.0, 0.0], [0.0, 13.113, 0.0], [0.0, 0.0, 33.711]], "sites_fractional": [["In", 0.94, 0.9484, 0.4884], ["In", 0.1959, 0.3336, 0.5173], ["In", 0.983, 0.4987, 0.4716], ["In", 0.1972, 0.708, 0.4762], ["In", 0.4777, 0.9815, 0.4916], ["In", 0.7874, 0.2774, 0.4936], ["In", 0.5401, 0.5523, 0.4815], ["In", 0.733, 0.7621, 0.4721], ["Sb", 0.1297, 0.3691, 0.4387], ["Sb", 0.3513, 0.1276, 0.4508], ["Sb", 0.1055, 0.8744, 0.4393], ["Sb", 0.3721, 0.6266, 0.4355], ["Sb", 0.6254, 0.3723, 0.4471], ["Sb", 0.8698, 0.1211, 0.4436], ["Sb", 0.6063, 0.8924, 0.432], ["Sb", 0.858, 0.6285, 0.4302], ["In", 0.9974, 0.2409, 0.3911], ["In", 0.2546, 0.005, 0.3924], ["In", 0.9975, 0.7493, 0.3868], ["In", 0.2519, 0.4975, 0.3882], ["In", 0.4847, 0.2324, 0.3947], ["In", 0.7507, 0.0048, 0.3883], ["In", 0.496, 0.7502, 0.3868], ["In", 0.7372, 0.4872, 0.3885], ["Sb", 0.125, 0.125, 0.3404], ["Sb", 0.375, 0.375, 0.3404], ["Sb", 0.125, 0.625, 0.3404], ["Sb", 0.375, 0.875, 0.3404], ["Sb", 0.625, 0.125, 0.3404], ["Sb", 0.875, 0.375, 0.3404], ["Sb", 0.625, 0.625, 0.3404], ["Sb", 0.875, 0.875, 0.3404], ["In", 0.0, 0.0, 0.2917], ["In", 0.25, 0.25, 0.2917], ["In", 0.0, 0.5, 0.2917], ["In", 0.25, 0.75, 0.2917], ["In", 0.5, 0.0, 0.2917], ["In", 0.75, 0.25, 0.2917], ["In", 0.5, 0.5, 0.2917], ["In", 0.75, 0.75, 0.2917], ["Sb", 0.125, 0.375, 0.2431], ["Sb", 0.375, 0.125, 0.2431], ["Sb", 0.125, 0.875, 0.2431], ["Sb", 0.375, 0.625, 0.2431], ["Sb", 0.625, 0.375, 0.2431], ["Sb", 0.875, 0.125, 0.2431], ["Sb", 0.625, 0.875, 0.2431], ["Sb", 0.875, 0.625, 0.2431], ["In", 0.0, 0.25, 0.1945], ["In", 0.25, 0.0, 0.1945], ["In", 0.0, 0.75, 0.1945], ["In", 0.25, 0.5, 0.1945], ["In", 0.5, 0.25, 0.1945], ["In", 0.75, 0.0, 0.1945], ["In", 0.5, 0.75, 0.1945], ["In", 0.75, 0.5, 0.1945], ["Sb", 0.125, 0.125, 0.1459], ["Sb", 0.375, 0.375, 0.1459], ["Sb", 0.125, 0.625, 0.1459], ["Sb", 0.375, 0.875, 0.1459], ["Sb", 0.625, 0.125, 0.1459], ["Sb", 0.875, 0.375, 0.1459], ["Sb", 0.625, 0.625, 0.1459], ["Sb", 0.875, 0.875, 0.1459], ["In", 0.0101, 0.9943, 0.0977], ["In", 0.2559, 0.2416, 0.0962], ["In", 0.9953, 0.5043, 0.0945], ["In", 0.2574, 0.7442, 0.0972], ["In", 0.5083, 0.9904, 0.0954], ["In", 0.7501, 0.2505, 0.0994], ["In", 0.5148, 0.4869, 0.0975], ["In", 0.7472, 0.7494, 0.0926], ["Sb", 0.1371, 0.3797, 0.0497], ["Sb", 0.3742, 0.108, 0.0435], ["Sb", 0.1379, 0.872, 0.0471], ["Sb", 0.3992, 0.6274, 0.0532], ["Sb", 0.6592, 0.389, 0.0466], ["Sb", 0.8868, 0.1319, 0.0566], ["Sb", 0.6257, 0.8738, 0.0412], ["Sb", 0.8604, 0.6112, 0.0394], ["In", 0.9993, 0.2656, 0.0063], ["In", 0.2573, 0.98, 0.9885], ["In", 0.9759, 0.7741, 0.0076], ["In", 0.2679, 0.5092, 0.0074], ["In", 0.5207, 0.2489, 0.0171], ["In", 0.7776, 0.0034, 0.0044], ["In", 0.5274, 0.7068, 0.9911], ["In", 0.7272, 0.5553, 0.9658], ["O", 0.1807, 0.5633, 0.6756], ["Sc", 0.2922, 0.5836, 0.7239], ["O", 0.4731, 0.5858, 0.5358], ["O", 0.6394, 0.2004, 0.5921], ["O", 0.5544, 0.9905, 0.8016], ["O", 0.082, 0.4096, 0.7067], ["O", 0.7691, 0.6376, 0.9099], ["O", 0.0438, 0.7288, 0.5737], ["O", 0.987, 0.7664, 0.9458], ["O", 0.013, 0.3786, 0.8512], ["O", 0.4439, 0.8364, 0.5229], ["O", 0.2525, 0.6907, 0.5347], ["O", 0.5339, 0.5325, 0.6728], ["O", 0.9216, 0.8033, 0.875], ["O", 0.3333, 0.6884, 0.6728], ["Hf", 0.4237, 0.9812, 0.8312], ["Sc", 0.1869, 0.8847, 0.902], ["O", 0.2795, 0.4433, 0.7656], ["O", 0.0843, 0.6055, 0.4981], ["Hf", 0.5066, 0.4424, 0.941], ["O", 0.9316, 0.2633, 0.7049], ["Hf", 0.5736, 0.175, 0.8219], ["O", 0.3607, 0.2441, 0.7869], ["Hf", 0.8373, 0.8407, 0.7533], ["Hf", 0.1963, 0.2427, 0.6045], ["O", 0.4071, 0.106, 0.7131], ["O", 0.9664, 0.804, 0.7839], ["O", 0.9009, 0.3897, 0.5053], ["O", 0.1497, 0.3623, 0.9286], ["O", 0.875, 0.0812, 0.6469], ["O", 0.3423, 0.457, 0.6954], ["Sc", 0.3227, 0.842, 0.7251], ["Hf", 0.7485, 0.6234, 0.849], ["O", 0.9519, 0.9456, 0.5507], ["O", 0.5392, 0.0474, 0.5398], ["O", 0.7626, 0.8937, 0.676], ["Hf", 0.2748, 0.6288, 0.9261], ["O", 0.6812, 0.7642, 0.8611], ["O", 0.291, 0.061, 0.8078], ["O", 0.6246, 0.0539, 0.7092], ["Hf", 0.4946, 0.9909, 0.6875], ["Hf", 0.1008, 0.5966, 0.5579], ["O", 0.3888, 0.526, 0.6149], ["Hf", 0.3139, 0.8341, 0.5576], ["O", 0.4851, 0.1145, 0.6413], ["O", 0.2693, 0.1285, 0.639], ["Hf", 0.064, 0.1001, 0.9107], ["O", 0.0624, 0.1969, 0.637], ["O", 0.5698, 0.742, 0.6777], ["Hf", 0.3881, 0.7077, 0.8137], ["O", 0.7675, 0.8991, 0.9274], ["Hf", 0.6933, 0.775, 0.9227], ["Hf", 0.8483, 0.3092, 0.7499], ["Hf", 0.9065, 0.7936, 0.6619], ["O", 0.7401, 0.032, 0.5898], ["O", 0.3126, 0.2284, 0.8982], ["O", 0.1395, 0.1507, 0.8597], ["O", 0.9173, 0.3356, 0.9568], ["O", 0.9934, 0.8921, 0.6306], ["Hf", 0.7798, 0.1822, 0.6077], ["Hf", 0.2645, 0.9728, 0.6313], ["O", 0.6548, 0.5927, 0.7367], ["O", 0.234, 0.4784, 0.5425], ["O", 0.1482, 0.2283, 0.79], ["O", 0.5384, 0.7493, 0.8014], ["O", 0.167, 0.0143, 0.9404], ["O", 0.1006, 0.0359, 0.6915], ["O", 0.9933, 0.3453, 0.7765], ["Hf", 0.7177, 0.3881, 0.8729], ["O", 0.6792, 0.8243, 0.7599], ["Hf", 0.659, 0.8124, 0.6337], ["O", 0.6336, 0.5276, 0.845], ["O", 0.1929, 0.612, 0.9729], ["O", 0.5631, 0.2094, 0.767], ["O", 0.9098, 0.054, 0.9161], ["O", 0.8286, 0.2425, 0.5527], ["Hf", 0.6277, 0.2154, 0.7141], ["O", 0.5543, 0.8158, 0.9397], ["O", 0.8929, 0.3197, 0.6191], ["O", 0.347, 0.4749, 0.951], ["O", 0.402, 0.6868, 0.7478], ["O", 0.7776, 0.2668, 0.8933], ["Sc", 0.2863, 0.1257, 0.751], ["O", 0.6276, 0.6782, 0.5057], ["O", 0.314, 0.8834, 0.9431], ["Hf", 0.3377, 0.5792, 0.562], ["O", 0.2352, 0.6582, 0.8115], ["O", 0.3698, 0.7185, 0.8724], ["O", 0.6632, 0.4394, 0.9236], ["O", 0.1134, 0.825, 0.8361], ["O", 0.0477, 0.9515, 0.8871], ["Hf", 0.7739, 0.0428, 0.6921], ["O", 0.1849, 0.8862, 0.5335], ["Hf", 0.5809, 0.062, 0.5932], ["Hf", 0.0185, 0.6798, 0.8966], ["O", 0.6939, 0.7098, 0.9774], ["Sc", 0.7984, 0.8978, 0.5665], ["Hf", 0.2673, 0.4615, 0.6437], ["O", 0.5039, 0.4347, 0.7655], ["O", 0.075, 0.2855, 0.5578], ["O", 0.1286, 0.0147, 0.6022], ["Hf", 0.0381, 0.5637, 0.7057], ["Hf", 0.5439, 0.7357, 0.5516], ["Sc", 0.5102, 0.4511, 0.831], ["O", 0.8112, 0.8629, 0.5079], ["Hf", 0.8145, 0.0834, 0.7961], ["O", 0.9736, 0.5937, 0.7617], ["O", 0.356, 0.9593, 0.5873], ["O", 0.2134, 0.8249, 0.6088], ["O", 0.3203, 0.317, 0.6309], ["Hf", 0.4706, 0.6441, 0.6435], ["O", 0.8354, 0.7207, 0.7124], ["O", 0.4038, 0.7207, 0.5874], ["O", 0.0758, 0.9753, 0.7852], ["Hf", 0.2121, 0.9201, 0.8055], ["O", 0.2735, 0.2593, 0.716], ["Hf", 0.9576, 0.4836, 0.8122], ["O", 0.3568, 0.8588, 0.7951], ["O", 0.2076, 0.6011, 0.604], ["O", 0.9444, 0.0672, 0.8282], ["Hf", 0.1836, 0.7119, 0.6509], ["O", 0.4433, 0.1284, 0.8481], ["Hf", 0.0039, 0.3231, 0.6605], ["O", 0.3582, 0.9258, 0.6732], ["Hf", 0.8149, 0.5852, 0.7427], ["Hf", 0.251, 0.5063, 0.8249], ["Hf", 0.8572, 0.1934, 0.9342], ["O", 0.6464, 0.844, 0.571], ["O", 0.2678, 0.357, 0.8441], ["O", 0.2922, 0.925, 0.8637], ["O", 0.8003, 0.6619, 0.796], ["O", 0.2694, 0.2388, 0.5546], ["O", 0.4882, 0.3117, 0.964], ["O", 0.1507, 0.6301, 0.7406], ["O", 0.4826, 0.8745, 0.7277], ["O", 0.9807, 0.2286, 0.8898], ["O", 0.7592, 0.1327, 0.9702], ["O", 0.164, 0.7261, 0.905], ["O", 0.7016, 0.3574, 0.72], ["O", 0.6045, 0.3196, 0.8404], ["O", 0.8277, 0.4515, 0.7756], ["O", 0.0146, 0.6215, 0.8385], ["O", 0.1816, 0.8345, 0.6872], ["O", 0.0258, 0.6872, 0.6659], ["Hf", 0.0749, 0.8775, 0.5744], ["Hf", 0.2903, 0.3749, 0.9051], ["Hf", 0.3874, 0.3444, 0.7443], ["O", 0.496, 0.304, 0.6983], ["Hf", 0.4236, 0.8213, 0.9104], ["O", 0.1358, 0.379, 0.629], ["O", 0.8349, 0.9961, 0.7442], ["Hf", 0.916, 0.9021, 0.9266], ["O", 0.4488, 0.425, 0.8858], ["O", 0.717, 0.1793, 0.6645], ["Hf", 0.0892, 0.6962, 0.7909], ["O", 0.2487, 0.9756, 0.7425], ["O", 0.5889, 0.6836, 0.6067], ["O", 0.0164, 0.1613, 0.9622], ["O", 0.4003, 0.5523, 0.8189], ["O", 0.2408, 0.5229, 0.8839], ["O", 0.8942, 0.513, 0.6978], ["O", 0.9553, 0.8759, 0.7092], ["Hf", 0.1411, 0.3584, 0.7585], ["Hf", 0.3846, 0.208, 0.6661], ["O", 0.7011, 0.1051, 0.8319], ["O", 0.906, 0.9135, 0.9873], ["O", 0.9985, 0.5398, 0.9156], ["O", 0.4032, 0.6923, 0.9469], ["O", 0.5087, 0.8898, 0.8654], ["O", 0.8677, 0.2304, 0.8027], ["O", 0.1785, 0.8102, 0.7627], ["Hf", 0.2837, 0.1997, 0.8418], ["Hf", 0.096, 0.9175, 0.7285], ["Hf", 0.0231, 0.0467, 0.644], ["Hf", 0.0118, 0.3884, 0.9123], ["Hf", 0.9749, 0.9081, 0.8317], ["Hf", 0.5564, 0.743, 0.739], ["O", 0.5737, 0.9391, 0.6373], ["O", 0.1161, 0.4788, 0.7971], ["O", 0.8324, 0.4854, 0.8546], ["O", 0.9938, 0.4972, 0.568], ["O", 0.5627, 0.552, 0.9762], ["Hf", 0.9451, 0.3544, 0.5625], ["O", 0.8032, 0.9145, 0.8117], ["Hf", 0.6378, 0.8656, 0.8176], ["O", 0.7645, 0.1731, 0.7434], ["Hf", 0.0146, 0.2262, 0.8287], ["Hf", 0.5904, 0.4636, 0.7183], ["O", 0.8075, 0.7914, 0.614]]}, "definitions": "The barrier for holes is the channel's valence edge less the insulator's, and that for electrons is the insulator's conduction edge less the channel's. By our own rule, the glass's valence edge passes over one filled level for every 20 anions, which in oxides usually puts it 0.2 to 0.7 eV under the highest, and with nitrogen can put it further. Its conduction edge passes over up to as many empty levels that are spread over fewer than ten atoms.", "notes_on_the_results": {"caveats": ["The channel has next to no gap in this calculation, and any that the real one has would lower the barrier for electrons."]}, "run_times": ["r²SCAN and HSE06 on the channel's crystal in our DFT code (8 atoms): 59 s on 16 vCPUs (AMD EPYC).", "melt, quench and vibrations of the glass with PET-MAD, 6 runs (106 atoms): 2,211 to 2,326 s each on 4 vCPUs (AMD EPYC).", "r²SCAN relaxation of the glass in our DFT code, 6 runs (106 atoms): 157 to 809 s each on 16 vCPUs (AMD EPYC, Intel Xeon).", "levels of the glass in our DFT code, once with HSE06 and twice with dielectric-dependent PBE0, 6 runs (106 atoms): 526 to 819 s each on 16 vCPUs (AMD EPYC, Intel Xeon).", "melt and quench of the insulator on the channel with PET-MAD, 10 runs (277 atoms): 789 to 1,779 s each on 16 vCPUs (AMD EPYC, Intel Xeon).", "r²SCAN relaxation of the stack in our DFT code, 10 runs (277 atoms): 700 to 1,486 s each on 16 vCPUs (AMD EPYC, Intel Xeon)."]}